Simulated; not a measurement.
{"formula": "CuZnW2O8", "space_group": "P1", "property": "magnetic ground state among collinear orders", "method": {"name": "r²SCAN+U (U = 3 eV on Cu and 3 eV on W)", "program": "dft", "known_error": "It can choose the wrong order, or give one to a crystal that really has none, and on three antiferromagnets of divalent Cu in our tests, r²SCAN with a U made the strongest coupling 1.3 to 1.9 times the measured one. Its competing phases and elements may have used one too. Put on one zero, their energies agreed within 0.13 meV per atom in nine of ten, but about one magnetic run in fifty ended in another state."}, "notes": ["The moments are spins alone, and a site's is that within a sphere whose radius is about 0.4 of its atom's shortest bond.", "A label such as O1 counts that element's sites, in the structure's order.", "The values with spin–orbit coupling rest on a further run, with no atom moved and the spins started along c. All the others leave it out.", "In our tests on ten oxides and oxychlorides of divalent Cu, the gap in r²SCAN with a U missed measured ones by 0.4 eV on average, and was from 1.0 too narrow to 0.4 too wide."], "caution": "Some of these results are doubtful; see the notes after them.", "values": {"magnetic_order": "antiferromagnetic", "kind_of_order_is_decided_in_this_method": true, "net_moment_μB_per_formula_unit": 0.0, "site_moments_μB": {"Cu": [0.74, -0.74], "O1": [0.04, -0.04], "O2": [0.04, -0.04], "O6": [0.05, -0.05], "O8": [0.04, -0.04]}, "with_spin_orbit": {"sizes_of_spin_moments_μB": {"Cu": 0.74}}, "without_it_on_the_same_k_points": {"sizes_of_spin_moments_μB": {"Cu": 0.74}}, "list_of_orders": [{"order": "the ground state's order (spins opposed in none of the Cu–Cu pairs at 4.69 Å, all at 4.89 Å and all at 5.80 Å)", "energy_meV_per_magnetic_atom": -1.7}, {"order": "spins opposed in all of the Cu–Cu pairs at 4.69 Å, all at 4.89 Å and none at 5.80 Å", "energy_meV_per_magnetic_atom": -1.6}, {"order": "spins opposed in none of the Cu–Cu pairs at 4.69 Å, none at 4.89 Å and all at 5.80 Å", "energy_meV_per_magnetic_atom": -1.1}, {"order": "spins opposed in all of the Cu–Cu pairs at 4.69 Å, none at 4.89 Å and none at 5.80 Å", "energy_meV_per_magnetic_atom": -1.0}, {"order": "parallel spins", "energy_meV_per_magnetic_atom": 0}]}, "structure": {"cell": {"a": 4.691, "b": 4.892, "c": 5.8, "alpha": 88.88, "beta": 85.51, "gamma": 88.18}, "sites": [["Cu", "1a", 0, 0, 0], ["Zn", "1a", 0.9915, 0.486, 0.6513], ["W", "1a", 0.4924, 0.5074, 0.1587], ["W", "1a", 0.5102, 0, 0.5165], ["O", "1a", 0.2386, 0.1494, 0.7234], ["O", "1a", 0.2485, 0.6681, 0.9746], ["O", "1a", 0.2879, 0.688, 0.4491], ["O", "1a", 0.2894, 0.2007, 0.2479], ["O", "1a", 0.7209, 0.3126, 0.4417], ["O", "1a", 0.72, 0.8218, 0.2222], ["O", "1a", 0.7499, 0.8319, 0.6974], ["O", "1a", 0.7651, 0.3418, 0.9642]], "relaxed_in": "r²SCAN+U (U = 3 eV on Cu and 3 eV on W)", "starting_structure": "a calculated one from the Materials Project"}, "ground_state": {"method": "r²SCAN+U", "program": "dft", "energy_above_hull_meV_per_atom": 5}, "notes_on_the_results": {"notes": ["By their coarse meshes of k-points, the list's energies can be several meV off.", "Spins are parallel out to 4.69 Å, and opposed in all of the Cu–Cu pairs at 4.89 Å and in all at 5.80 Å. The spins form alternating (011) layers, 3.8 Å apart.", "This is the lowest state found from nine collinear starts. The list's distances and energies, per Cu, are from rougher runs with fewer k-points, on the structure relaxed from parallel spins. With the full k-points, and relaxed only where that promised a gain, this state lies 1.8 meV per Cu below parallel spins. Relaxing this order promised next to no gain, so its structure is the one to which the parallel start relaxed. The list leaves out further states, from −0.8 up.", "The electrons with a U may settle in several states, and this is the lowest that a search found in this cell."]}}